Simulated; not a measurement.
{"formula": "TlTe2S4", "space_group": "C2", "property": "relaxed structure and formation energy", "method": {"name": "r²SCAN+rVV10", "program": "our DFT code"}, "notes": ["The values with spin–orbit coupling rest on a further run, with no atom moved. All the others leave it out. In our tests on six compounds, our DFT code and VASP differed by 0.01 eV per atom on average in the coupling's effect on the formation energy.", "The hull is built from a list of measured and predicted phases of these elements, in the same method. Most of those were relaxed by a learned potential and then loosely by DFT, which in a few left the potential's cell as it was.", "Without spin–orbit coupling, which lowers free atoms of Tl, Pb, Bi and Po, the cohesive energy is too high.", "A label such as Tl1 counts that element's sites, in the structure's order.", "The formation energy is relative to hcp Tl, trigonal Te and orthorhombic S₈.", "Our list of phases has no other structure of this formula, so none was compared.", "Without spin–orbit coupling, a narrow gap in r²SCAN+rVV10 of a compound of Sb, Te, Hg or Tl can be too wide as well as too narrow."], "structure": {"cell": {"a": 11.011, "b": 10.92, "c": 7.884, "beta": 121.15}, "sites": [["Tl", "2a", 0, 0, 0], ["Tl", "2b", 0, 0.0948, 0.5], ["Te", "4c", 0.0098, 0.4784, 0.744], ["Te", "4c", 0.1912, 0.792, 0.755], ["S", "4c", 0.0372, 0.7934, 0.2998], ["S", "4c", 0.0109, 0.2688, 0.2342], ["S", "4c", 0.1834, 0.4945, 0.644], ["S", "4c", 0.2317, 0.5001, 0.1327]], "relaxed_in": "r²SCAN+rVV10", "before_relaxation": {"source": "a calculated one from the Open Quantum Materials Database", "space_group": "C2", "cell": {"a": 11.864, "b": 11.011, "c": 8.247, "beta": 126.02}, "sites": [["Tl", "2a", 0, 0, 0], ["Tl", "2b", 0, 0.1224, 0.5], ["Te", "4c", 0.007, 0.4961, 0.7415], ["Te", "4c", 0.2029, 0.8095, 0.751], ["S", "4c", 0.0092, 0.8097, 0.287], ["S", "4c", 0.018, 0.2868, 0.2386], ["S", "4c", 0.1797, 0.5106, 0.6711], ["S", "4c", 0.216, 0.5182, 0.1424]]}}, "values": {"formation_energy_eV_per_atom": -0.051, "energy_above_hull_meV_per_atom": 70, "cohesive_energy_eV_per_atom": 2.86, "band_gap_eV": 0.83, "gap_is_direct": false, "least_direct_gap_eV": 1.07, "density_g_per_cm3": 4.81, "volume_Å3_per_atom": 28.98, "magnetic_order": "none", "formation_energy_with_spin_orbit_eV_per_atom": -0.023, "band_gap_with_spin_orbit_eV": 0.73, "least_direct_gap_with_spin_orbit_eV": 0.98, "dimensions_of_bonding": 3, "is_polar": true, "nearest_neighbours_Å": {"Te–S": 2.32, "Tl–S": 2.88}, "neighbours": {"Tl1": "8 S at 3.14 to 3.61 Å [distorted TlS₈ cube]", "Tl2": "4 S (2 at 2.88 and 2 at 3.05 Å) [TlS₄, with angles of 85, 97, 122 and 140°]", "Te1": "4 S at 2.32 to 2.77 Å", "Te2": "2 S at 2.32 and 2.43 Å (102° apart)", "S1": "1 Te at 2.32 Å and 1 Tl at 3.14 Å (Te–S–Tl 99°)", "S2": "1 Te at 2.32 Å and 2 Tl at 2.88 and 3.44 Å", "S3": "2 Te at 2.42 and 2.68 Å (94° apart) and 1 Tl at 3.15 Å", "S4": "2 Te at 2.43 and 2.77 Å (105° apart) and 2 Tl at 3.05 and 3.61 Å"}, "lowest_mixture_of_other_formulas": [{"formula": "Tl2TeS3", "space_group": "Pnma", "share_of_atoms": 0.429, "formation_energy_eV_per_atom": -0.284, "structure_is_from": "the Materials Project"}, {"formula": "S", "share_of_atoms": 0.357}, {"formula": "Te", "share_of_atoms": 0.214}], "energy_above_that_mixture_meV_per_atom": 70}, "notes_on_the_results": {"notes": ["DFT reaches this structure both by itself and after a learned potential has taken the relaxation's first steps. No distortion of lower symmetry was looked for, except any that an order of spins or orbitals brings, so the crystal may be unstable against one.", "Through its 8 S, Tl1 shares edges with 2 Tl and 4 Te, and corners with 4 Te. Through its 4 S, Tl2 shares edges with 2 Tl, and corners with 6 Te. Through its 4 S, Te1 shares edges with 1 Tl and 1 Te, and corners with 4 Tl and 1 Te (Te–S–Te 105°). Through its 2 S, Te2 shares an edge with 1 Tl, and corners with 1 Tl and 1 Te (Te–S–Te 105°).", "No moments survive from a start with parallel spins.", "The band gap is indirect, from a point near k = (0.77, 0, −0.6) to a point near k = (0.21, 0, 0.11). The least direct gap lies at a point near k = (0.17, 0.04, 0.18). Here k is in the reciprocal axes of the conventional cell."], "on_the_method": {"known_error": "On compounds with a large volume per atom in our tests, it missed measured formation enthalpies by 0.06 eV per atom and volumes by 1.7% on average. Its competing phases and elements may have used any of our builds. Put on one zero, their energies agreed within 0.13 meV per atom in nine of ten, but about one magnetic run in fifty ended in another state."}}, "run_times": {"relaxation_and_ground_state": ["The learned potential PET-MAD, first guess at the structure, which DFT may not use (14 atoms): 8 s on 4 vCPUs (AMD EPYC).", "Our DFT code, r²SCAN+rVV10 single point, 3 runs (14 atoms): from 20 s (36 k-points) to 49 s (24 k-points, spin-polarised) on 4 vCPUs (Intel Xeon), summing to 1.7 min.", "Our DFT code, r²SCAN+rVV10 relaxation, 5 runs (14 atoms): from 15 s (48 k-points, 2 steps) to 71 s (48 k-points, 13 steps) on 16 vCPUs (Intel Xeon), summing to 2.6 min.", "Our DFT code, r²SCAN+rVV10 single point with band energies, 3 runs (14 atoms, 60 k-points): from 21 s (bands at 57 k-points) to 36 s (bands at 60 k-points) on 16 vCPUs (Intel Xeon), summing to 83 s.", "Our DFT code, r²SCAN+rVV10+SOC single point with band energies (14 atoms, 36 k-points, bands at 15 k-points): 26 s on 16 vCPUs (Intel Xeon).", "Together these used 78 vCPU-minutes."]}}